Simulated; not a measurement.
{"material": "amorphous B₆₅Si₂₄Al₁₁ oxide", "family": "silicate glasses and oxynitrides", "design": {"base": "B", "second": "Al", "second_percent": 11, "third": "Si", "third_percent": 24, "fourth": null, "fourth_percent": 0, "nitrogen": 0}, "nominal_atomic_percent": {"Al": 4.2, "B": 24.81, "O": 61.83, "Si": 9.16}, "method": "One cell of this glass, which learned potentials quenched from the melt and DFT then relaxed. One cell's values scatter about the glass's. Springs kept the hot anions from pairing. So fast a quench leaves more disorder than a real glass has, and the composition may really crystallise or unmix. VASP then calculated the cells in r²SCAN+rVV10 at one k-point, without spin. A cell counts as relaxed if no force is over 0.15 eV/Å. A learned potential proposes how the ions follow a strain or a field, and directions in which it slides are pinned. That can leave one cell's modulus a fifth too high. The moduli are Voigt's averages, an upper bound. Neighbours are counted within 1.32 times the cation's usual distance to its three nearest anions, and their means are over the cations. The mean bond length averages each kind of bond's median. The formation energy is from the elements' crystals and molecules, whose runs had their own cutoff and k-meshes, with no correction. The electrons' responses are plain r²SCAN's. The spectrum is of independent electrons on a finer mesh, with the empty bands raised by HSE06's shift. Tauc's line is fitted where α is 30,000 to 200,000 per cm, and no gap is given where it ends well below the cells' lowest transitions. The index is at 633 nm, from ε∞ in a finite field, with that spectrum's dispersion.", "check_against_measurements": {"summary": "Against measurements on dense films and bulk glasses of oxides and oxynitrides, this method's mean error, and its root-mean-square error in a change, were: density 1% low and 5% (45 cases); Young's modulus 18% low and 21% (29 cases); index 1% high and 3% (34 cases); dielectric constant κ 3% low and 37% (76 cases); Tauc gap 13% low and 23% (31 cases, and 1 with no value). Over amorphous materials of all sorts, they were 1% high and 2% for 50 bond lengths, and 1% high and 13% for 53 coordination numbers. No formation energy or thermal conductivity was compared.", "properties": {"density": {"bar": "met", "least_change_taken_as_resolved": "12%"}, "Young's modulus": {"bar": "missed, with an error in a change of 21% (23% among films), against a bar of 11% and 64% for predicting no change", "least_change_taken_as_resolved": "26%"}, "refractive index": {"bar": "missed, with an error in a change of 4.1% among films, against a bar of 3.5% and 19% for predicting no change", "least_change_taken_as_resolved": "7%"}, "dielectric constant κ": {"bar": "missed, with an error in a change of 37% (45% among films), against a bar of 15% and 90% for predicting no change", "least_change_taken_as_resolved": "57%"}, "Tauc gap": {"bar": "missed, with an error in a change of 23%, against a bar of 9% and 39% for predicting no change", "least_change_taken_as_resolved": "26%"}, "mean bond length": {"bar": "missed, with an error in a change of 2.7% among films, against a bar of 2% and 22% for predicting no change", "least_change_taken_as_resolved": "4%"}, "mean coordination number": {"bar": "missed, with an error in a change of 13% (15% among films), against a bar of 10% and 69% for predicting no change", "least_change_taken_as_resolved": "17%"}}}, "atoms_in_the_cell": {"Al": 5, "B": 25, "O": 63, "Si": 9}, "density_g_per_cm3": 2.17, "mean_coordination": 3.41, "mean_bond_length_angstrom": 1.494, "formation_energy_ev_per_atom": -2.72, "failures": ["It gave no elastic constants. They came out unstable, which this method's noise can cause."], "structure_from_the_learned_potential": {"cubic_cell_side_angstrom": 10.877, "positions_angstrom": {"Al": [[0.304, 3.87, 3.097], [8.049, 10.56, 1.617], [8.414, 4.851, 3.971], [7.448, 2.126, 0.34], [9.93, 0.245, 7.216]], "B": [[6.438, 5.053, 1.147], [8.882, 0.06, 9.686], [2.371, 9.72, 10.477], [8.701, 4.153, 0.044], [10.82, 1.282, 4.634], [8.02, 8.601, 9.076], [0.896, 2.3, 0.788], [7.677, 1.985, 3.293], [0.939, 8.076, 3.899], [2.29, 5.918, 3.601], [3.685, 10.772, 8.659], [3.055, 1.725, 1.991], [6.969, 7.389, 7.112], [9.987, 5.16, 6.506], [10.589, 10.071, 3.099], [3.138, 5.654, 10.583], [6.345, 2.525, 7.272], [10.203, 2.267, 9.647], [1.59, 1.474, 6.355], [7.674, 1.212, 5.621], [5.435, 1.518, 9.385], [3.232, 4.995, 8.418], [10.804, 6.741, 8.231], [3.678, 10.237, 1.832], [4.571, 8.933, 3.797]], "O": [[5.907, 2.032, 10.524], [0.263, 1.808, 10.558], [3.423, 2.939, 2.512], [7.88, 3.283, 3.448], [0.479, 6.702, 1.176], [4.379, 9.851, 4.82], [7.278, 6.087, 3.568], [4.136, 9.173, 2.531], [7.614, 7.901, 10.142], [8.865, 7.28, 1.548], [3.262, 10.027, 0.558], [8.202, 0.425, 10.809], [0.575, 9.003, 2.959], [0.18, 1.333, 6.108], [2.009, 7.262, 3.654], [3.003, 4.905, 0.815], [8.449, 0.489, 6.43], [7.693, 8.299, 7.814], [4.133, 10.548, 7.385], [7.067, 9.132, 1.508], [6.163, 1.559, 8.209], [6.182, 6.433, 7.713], [1.933, 2.432, 7.234], [8.851, 9.715, 9.146], [5.224, 7.762, 3.977], [9.829, 5.988, 7.625], [0.256, 4.38, 6.467], [2.469, 6.818, 10.376], [9.614, 10.31, 2.224], [7.437, 4.111, 0.662], [7.052, 7.544, 5.771], [0.47, 3.375, 1.458], [9.548, 5.152, 0.132], [10.77, 2.435, 3.997], [10.596, 3.139, 8.64], [6.492, 6.384, 0.939], [10.801, 0.013, 4.198], [9.058, 5.048, 5.558], [6.026, 3.824, 7.542], [8.91, 2.899, 10.371], [10.877, 9.715, 7.166], [5.428, 4.395, 1.73], [5.558, 5.441, 5.37], [3.81, 5.112, 7.208], [1.214, 9.015, 10.744], [2.459, 0.689, 5.687], [1.395, 4.95, 3.824], [7.496, 1.41, 2.001], [3.952, 5.23, 9.555], [7.731, 1.013, 4.252], [1.973, 1.537, 1.19], [0.238, 8.03, 5.081], [9.629, 0.98, 8.942], [6.837, 2.213, 6.043], [2.644, 10.027, 9.161], [3.581, 5.554, 3.239], [0.95, 7.276, 7.504], [1.915, 4.623, 8.579], [4.242, 0.853, 9.437], [2.373, 8.973, 6.184], [3.774, 0.623, 2.362], [9.808, 5.108, 2.785], [10.755, 7.016, 9.571]], "Si": [[3.853, 4.44, 2.11], [0.937, 3.653, 7.731], [5.418, 5.2, 6.954], [1.004, 7.418, 10.681], [6.255, 6.715, 4.617], [3.358, 10.22, 6.003], [0.85, 8.541, 6.503], [9.904, 6.073, 1.441], [7.46, 7.709, 0.867]]}}, "structure_relaxed_by_dft": {"cubic_cell_side_angstrom": 10.843, "positions_angstrom": {"Al": [[0.293, 3.863, 3.078], [8.014, 10.528, 1.594], [8.389, 4.825, 3.953], [7.404, 2.134, 0.345], [9.895, 0.228, 7.195]], "B": [[6.41, 5.036, 1.154], [8.846, 0.063, 9.649], [2.35, 9.708, 10.434], [8.675, 4.147, 0.037], [10.767, 1.282, 4.608], [8.019, 8.566, 9.046], [0.88, 2.272, 0.783], [7.653, 1.966, 3.285], [0.949, 8.054, 3.877], [2.3, 5.9, 3.613], [3.657, 10.758, 8.622], [3.04, 1.706, 1.992], [6.983, 7.364, 7.078], [9.955, 5.138, 6.486], [10.557, 10.042, 3.051], [3.135, 5.664, 10.574], [6.352, 2.513, 7.262], [10.154, 2.26, 9.613], [1.57, 1.458, 6.338], [7.655, 1.179, 5.608], [5.405, 1.533, 9.359], [3.234, 4.986, 8.411], [10.761, 6.724, 8.214], [3.681, 10.187, 1.81], [4.563, 8.897, 3.78]], "O": [[5.865, 2.083, 10.487], [0.247, 1.775, 10.52], [3.392, 2.926, 2.508], [7.85, 3.263, 3.444], [0.477, 6.697, 1.184], [4.371, 9.831, 4.786], [7.253, 6.05, 3.524], [4.134, 9.116, 2.507], [7.58, 7.88, 10.107], [8.824, 7.266, 1.534], [3.264, 9.981, 0.537], [8.14, 0.43, 10.756], [0.583, 8.975, 2.93], [0.157, 1.322, 6.087], [2.029, 7.247, 3.646], [3.002, 4.944, 0.86], [8.413, 0.433, 6.412], [7.715, 8.275, 7.775], [4.122, 10.533, 7.351], [7.014, 9.111, 1.511], [6.152, 1.54, 8.191], [6.184, 6.422, 7.69], [1.911, 2.4, 7.235], [8.863, 9.671, 9.139], [5.203, 7.726, 3.993], [9.79, 5.964, 7.609], [0.267, 4.365, 6.447], [2.452, 6.819, 10.339], [9.59, 10.28, 2.165], [7.415, 4.107, 0.665], [7.076, 7.497, 5.734], [0.457, 3.359, 1.443], [9.521, 5.147, 0.117], [10.716, 2.445, 3.99], [10.555, 3.154, 8.629], [6.444, 6.367, 0.931], [10.764, 0.023, 4.151], [9.025, 5.02, 5.536], [6.032, 3.81, 7.542], [8.875, 2.887, 10.337], [0.015, 9.678, 7.15], [5.418, 4.368, 1.754], [5.571, 5.4, 5.357], [3.815, 5.103, 7.198], [1.185, 9.023, 10.724], [2.432, 0.678, 5.656], [1.381, 4.943, 3.799], [7.468, 1.404, 1.989], [3.95, 5.222, 9.553], [7.706, 0.984, 4.234], [1.954, 1.508, 1.196], [0.239, 8.005, 5.056], [9.58, 0.991, 8.895], [6.851, 2.207, 6.032], [2.607, 10.017, 9.112], [3.597, 5.512, 3.295], [0.951, 7.239, 7.481], [1.918, 4.61, 8.567], [4.207, 0.874, 9.411], [2.382, 8.932, 6.158], [3.77, 0.607, 2.353], [9.767, 5.089, 2.763], [10.706, 7.027, 9.548]], "Si": [[3.847, 4.425, 2.136], [0.938, 3.645, 7.722], [5.424, 5.18, 6.944], [0.992, 7.425, 10.658], [6.249, 6.677, 4.593], [3.354, 10.189, 5.971], [0.859, 8.502, 6.48], [9.869, 6.064, 1.432], [7.411, 7.689, 0.864]]}}, "run_times": ["melt and quench on the learned potential PET-MAD-S 1.6 (with VASP's single points, to correct its pressure), 6 runs (97 to 102 atoms): 4,112 to 6,960 s each on 4 vCPUs (AMD EPYC, Intel Xeon).", "r²SCAN+rVV10 relaxation in VASP, 6 runs (97 to 102 atoms): 311 to 731 s each on 16 vCPUs (AMD EPYC, Intel Xeon).", "r²SCAN response to a field in VASP, 4 runs (97 atoms): 1,112 to 1,665 s each on 16 vCPUs (AMD EPYC, Intel Xeon).", "r²SCAN response to a field in VASP (again, by damped steps, as the Born charges had missed their sum rule), 4 runs (97 atoms): 1,707 to 2,122 s each on 16 vCPUs (AMD EPYC).", "r²SCAN+rVV10 force constants in VASP, 4 runs (97 atoms): 498 to 729 s each on 16 vCPUs (AMD EPYC, Intel Xeon).", "r²SCAN+rVV10 elastic constants in VASP, 5 runs (97 atoms): 807 to 1,381 s each on 16 vCPUs (AMD EPYC, Intel Xeon).", "HSE06 levels in VASP, 4 runs (97 atoms): 94 to 146 s each on 16 vCPUs (AMD EPYC, Intel Xeon).", "r²SCAN optical spectrum in VASP, 4 runs (97 atoms): 239 to 523 s each on 16 vCPUs (AMD EPYC, Intel Xeon).", "r²SCAN+rVV10 elastic constants in VASP, with no result: 906 s on 16 vCPUs (AMD EPYC)."]}